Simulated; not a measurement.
{"formula": "InAl3As4", "space_group": "P-43m", "property": "core-level binding energy in X-ray photoemission", "of": {"line": "Al 2p3/2"}, "method": {"name": "HSE06 without the valence electrons' spin–orbit coupling, with a core electron taken out of one atom in a supercell of 32 atoms, and the valence electrons relaxed (ΔSCF)", "program": "dft", "known_error": "In our tests without moments, this calculation in HSE06 missed 25 measured lines of B to Ti by 0.45 eV on average, mostly on the low side."}, "notes": ["The hole leaves the supercell charged. The DFT code adds 0.25 eV for its periodic images, with the electrons' permittivity of 9.0 that it gives in r²SCAN.", "Counted from the valence band's top, an energy tells as much of that top as of the atom's charge, and a spectrum that is counted from the Fermi level would lie higher.", "The energies are the calculation's own, with no measured line to set their scale. In the supercell, the DFT code's search for a lower state of the electrons was off. Satellites, vibrations and surfaces are left out.", "The remaining notes are on the crystal's structure and ground state.", "The gap in r²SCAN is typically 20 to 30% too narrow, by our tests."], "structure": {"cell": {"a": 5.78}, "sites": [["In", "1a", 0, 0, 0], ["Al", "3c", 0, 0.5, 0.5], ["As", "4e", 0.2606, 0.2606, 0.2606]], "relaxed_in": "r²SCAN", "starting_structure": "an ordered model of a disordered alloy, made by putting other elements into a structure from the Materials Project or the Crystallography Open Database and relaxing it with the learned potential PET-OMat"}, "values": {"binding_energy_from_the_valence_band_top_eV": 72.77, "counted_from": "the valence band's top"}, "ground_state": {"method": "r²SCAN", "program": "dft", "energy_above_hull_meV_per_atom": 11, "magnetic_order": "none"}, "notes_on_the_results": {"notes": ["The same calculation in plain r²SCAN gives 74.50 eV. Part of that difference is the core's own, and alike in all of the element's crystals."]}, "run_times": {"this_property": ["HSE06 single point (8 atoms, 32 k-points): 7 s on 16 vCPUs (AMD EPYC).", "r²SCAN DFPT permittivity and Born charges with their ground state (8 atoms, 5×5×5 k-mesh, 5×5×5 k-mesh for the density and further k-points of its own for the field's response): 25 s on 4 vCPUs (AMD EPYC).", "pydefect, image-charge correction: 1 s on 4 vCPUs (AMD EPYC).", "HSE06 ΔSCF core-level binding energy from a ground state and a spin-polarised core-hole run (32 atoms, 2×2×2 k-mesh): 8.5 min on 16 vCPUs (AMD EPYC).", "r²SCAN single point (8 atoms, 32 k-points): 5 s on 4 vCPUs (AMD EPYC).", "r²SCAN ΔSCF core-level binding energy from a ground state and a spin-polarised core-hole run (32 atoms, 2×2×2 k-mesh): 23 s on 16 vCPUs (AMD EPYC).", "Together these used 2.4 vCPU-hours."]}}